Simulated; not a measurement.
{"material": "amorphous Ti₀.₇Si₀.₃O₂ on monolayer MoS₂", "family": "amorphous insulators on monolayer channels", "design": {"channel": "MoS2", "host": "Ti", "guest": "Si", "share": 0.3, "nitrogen": 0}, "what": "one periodic stack of amorphous Ti₀.₇Si₀.₃O₂ and monolayer MoS₂, with two interfaces", "formula": "Mo12Ti28H8O84S24Si12", "method": "A stack is periodic, with one perfect trigonal prismatic sheet of 12 formula units between the two faces of a film of the insulator. The film was melted and quenched alone by the learned potential PET-MAD, with every mass set to 25 u, and four hydrogens on each face, which extra anions balance (two H₂O in an oxide). Restraints kept it within 21 Å, the anions apart, and each hydrogen on an anion near its face. That potential, with D3's dispersion, laid the sheet on the film and set the stack's height. Then r²SCAN+rVV10 relaxed its atoms for up to about eight steps at Γ, and r²SCAN at one other k-point lined up the sheet and the film's middle by the potentials at their atoms. The insulator's edges are medians over 6 cells of the glass alone, which PET-MAD quenched and r²SCAN relaxed. They are from PBE0 with 1/ε∞ of exact exchange, in one snapshot of PET-MAD's zero-point and 300 K vibrations. The sheet is cut from the 2H crystal, as r²SCAN+rVV10 relaxes that. Its edges are the free sheet's in HSE06, each moved as spin–orbit coupling moves r²SCAN's. The code is our DFT code, but for the crystal, the spin–orbit shifts and the glass's ε∞, which are VASP's.", "check_against_measurements": {"summary": "This method failed its check, against 20 barriers for holes by photoemission on MoS₂ and WS₂ of one or more layers. A change of insulator was 1.31 eV off (root mean square), where 0.5 was allowed and predicting no change gives 1.28. The values were 1.0 eV off, and the worst, one each of TiO₂ and ZnO, 2.5 eV. Three changes of channel on silica were 0.95 eV off, against 0.57. Six conduction edges by internal photoemission were from 0.4 eV too low to 1.4 eV too high. These figures are from before hydrogen was tethered to the anions in the melt. The channel's gap, which the barrier for electrons subtracts, is unchecked, as are the density, the permittivity and the bonds.", "properties": {}}, "caveats": ["The barriers rest on the dipoles of the film's faces, which the potential and the assumed amount of hydrogen set, and the standard errors leave that out. The potential feels no long-range field, and nothing keeps a film unpolarised. So a stack's barriers are for the film's middle, between faces whose own can differ by 2 eV. An insulator that is grown on a sheet may meet it quite differently, and its screening of the sheet's gap isn't included.", "A stack has a gap if r²SCAN gives it over 0.3 eV at its one k-point. The others are averaged in, and the mean is unsound if they are the majority.", "By our own rule, a cell is partly crystallised if its cations' strongest Bragg peak is over half a perfect crystal's. Glassy ones have 0.15 to 0.4 of it, and some lie between.", "The hybrid's gaps of these glasses can miss those of real films by about 2 eV either way. Silica's is 9.9 eV against a measured 8.9 (Afanas'ev and Stesmans, 2000).", "The quick quench leaves defects in some films, such as molecules of water, or silicon with under four anions."], "against_photoemission": "This very pair wasn't compared. In the check's TiO₂ on monolayer MoS₂, the barrier for holes is within 0.1 eV of one group's measured value. In the check's TiO₂ on multilayer MoS₂, the barrier for holes is 2.49 eV above one group's measured value. Those two groups' measurements conflict by about 2.5 eV, once the calculated change with thickness is allowed for. This design may miss by another amount.", "this_stack": {"electron_barrier_ev": 0.497, "hole_barrier_ev": 3.316, "r2scan_gap_at_one_k_point_ev": 1.293}, "mean_of_all_stacks": {"electron_barrier_ev": 1.023, "hole_barrier_ev": 2.79, "percent_with_a_gap": 100.0}, "partly_crystallised": false, "strongest_bragg_peak_of_the_cations": 0.233, "closest_pair_across_without_hydrogen": {"atoms": "S–O", "angstrom": 2.91}, "hydrogens_on_no_anion": 0, "oxygens_with_two_or_more_hydrogens": 1, "silicons_with_under_four_anions": 0, "quench_ps": 13.8, "structure_from_learned_potential": {"lattice_angstrom": [[11.0, 0.0, 0.0], [-5.5, 9.526, 0.0], [0.0, 0.0, 25.925]], "sites_fractional": [["Mo", 0.1749, 0.6757, 0.0499], ["S", 0.8429, 0.3439, 0.9905], ["S", 0.8425, 0.3442, 0.1101], ["Mo", 0.3433, 0.011, 0.0501], ["S", 0.0084, 0.6772, 0.9901], ["S", 0.0092, 0.676, 0.1102], ["Mo", 0.1772, 0.1776, 0.0505], ["S", 0.8453, 0.8463, 0.9922], ["S", 0.8447, 0.8451, 0.1105], ["Mo", 0.3419, 0.5093, 0.0501], ["S", 0.0099, 0.1772, 0.9907], ["S", 0.0103, 0.1778, 0.1106], ["Mo", 0.5087, 0.8426, 0.0502], ["S", 0.1759, 0.5096, 0.9901], ["S", 0.1765, 0.5111, 0.1104], ["Mo", 0.5102, 0.3447, 0.0501], ["S", 0.1765, 0.0107, 0.9904], ["S", 0.1778, 0.0112, 0.1106], ["Mo", 0.6763, 0.6765, 0.0508], ["S", 0.3431, 0.3438, 0.9901], ["S", 0.3439, 0.3444, 0.1102], ["Mo", 0.8436, 0.0115, 0.051], ["S", 0.5093, 0.6761, 0.9906], ["S", 0.5074, 0.6757, 0.1096], ["Mo", 0.6758, 0.1769, 0.0503], ["S", 0.3422, 0.843, 0.9903], ["S", 0.342, 0.8431, 0.1095], ["Mo", 0.8421, 0.5105, 0.0502], ["S", 0.51, 0.1778, 0.9901], ["S", 0.5098, 0.1785, 0.1099], ["Mo", 0.0111, 0.8441, 0.0508], ["S", 0.6765, 0.5109, 0.9904], ["S", 0.6763, 0.5101, 0.1105], ["Mo", 0.0101, 0.3441, 0.0505], ["S", 0.6765, 0.0098, 0.9905], ["S", 0.6748, 0.0098, 0.1104], ["Si", 0.8633, 0.5909, 0.3303], ["O", 0.139, 0.7385, 0.7324], ["O", 0.7669, 0.2117, 0.5551], ["Ti", 0.6406, 0.6624, 0.838], ["O", 0.5211, 0.1605, 0.8043], ["Ti", 0.6998, 0.7536, 0.6009], ["O", 0.1982, 0.314, 0.4116], ["O", 0.3629, 0.5889, 0.5913], ["O", 0.2528, 0.5972, 0.6761], ["O", 0.4152, 0.1823, 0.6399], ["Ti", 0.9487, 0.2654, 0.5718], ["O", 0.8535, 0.1723, 0.4115], ["O", 0.9887, 0.8441, 0.8718], ["Si", 0.361, 0.8584, 0.2403], ["Ti", 0.3064, 0.5149, 0.4358], ["Ti", 0.5983, 0.1117, 0.5261], ["O", 0.6695, 0.5206, 0.8252], ["O", 0.1334, 0.1006, 0.591], ["O", 0.2695, 0.5859, 0.7721], ["O", 0.195, 0.7738, 0.2233], ["O", 0.1283, 0.205, 0.3172], ["O", 0.8432, 0.7276, 0.3222], ["O", 0.9617, 0.6321, 0.8209], ["O", 0.2178, 0.0848, 0.3711], ["O", 0.8119, 0.6333, 0.7332], ["O", 0.6081, 0.6894, 0.7607], ["O", 0.3359, 0.2672, 0.8214], ["O", 0.0026, 0.6244, 0.2966], ["Ti", 0.5659, 0.329, 0.3447], ["O", 0.5914, 0.0006, 0.4683], ["O", 0.0617, 0.6592, 0.5004], ["O", 0.9023, 0.1501, 0.6263], ["Ti", 0.1668, 0.926, 0.7243], ["O", 0.3097, 0.1096, 0.7347], ["Si", 0.3012, 0.5774, 0.8347], ["O", 0.6761, 0.7201, 0.2033], ["Ti", 0.0826, 0.6055, 0.784], ["O", 0.6077, 0.6682, 0.5431], ["Ti", 0.1699, 0.2594, 0.8202], ["O", 0.1991, 0.4177, 0.8543], ["O", 0.8952, 0.5724, 0.3902], ["Si", 0.0571, 0.9326, 0.6022], ["O", 0.6341, 0.7427, 0.2978], ["O", 0.6181, 0.4497, 0.4034], ["O", 0.6626, 0.2561, 0.3878], ["O", 0.8972, 0.401, 0.4616], ["O", 0.5963, 0.2521, 0.4907], ["O", 0.7131, 0.7112, 0.9018], ["Si", 0.1787, 0.7726, 0.5398], ["Ti", 0.265, 0.4363, 0.7148], ["O", 0.4611, 0.6359, 0.8504], ["Ti", 0.4226, 0.5259, 0.5383], ["O", 0.4412, 0.0018, 0.3948], ["O", 0.2224, 0.6629, 0.8563], ["O", 0.4278, 0.7638, 0.2236], ["Ti", 0.5172, 0.6694, 0.24], ["O", 0.0482, 0.9236, 0.7729], ["O", 0.9191, 0.9686, 0.2656], ["O", 0.1339, 0.3361, 0.2281], ["O", 0.6201, 0.1157, 0.6648], ["Ti", 0.7291, 0.8294, 0.361], ["O", 0.2616, 0.5064, 0.5], ["Ti", 0.4442, 0.2532, 0.7701], ["O", 0.2455, 0.3413, 0.6553], ["O", 0.3493, 0.9237, 0.6708], ["Ti", 0.3465, 0.7886, 0.7148], ["Ti", 0.6777, 0.8879, 0.7624], ["O", 0.6521, 0.9427, 0.3655], ["O", 0.6598, 0.8906, 0.6161], ["O", 0.0756, 0.4351, 0.5981], ["O", 0.3212, 0.8503, 0.5048], ["O", 0.2035, 0.7044, 0.5909], ["O", 0.4702, 0.5109, 0.463], ["O", 0.4465, 0.0119, 0.2132], ["Ti", 0.0395, 0.0108, 0.3214], ["Ti", 0.7255, 0.39, 0.4499], ["O", 0.935, 0.4556, 0.7576], ["O", 0.3913, 0.3591, 0.5616], ["O", 0.4049, 0.351, 0.3474], ["O", 0.8046, 0.0045, 0.7178], ["O", 0.3581, 0.8747, 0.3023], ["O", 0.1304, 0.8787, 0.5611], ["O", 0.5266, 0.8421, 0.714], ["Ti", 0.2989, 0.2425, 0.6144], ["O", 0.4051, 0.4864, 0.2373], ["O", 0.089, 0.918, 0.6628], ["O", 0.9444, 0.7499, 0.2243], ["O", 0.7969, 0.8579, 0.8144], ["O", 0.4766, 0.036, 0.5791], ["Ti", 0.6201, 0.5611, 0.7172], ["Si", 0.072, 0.7643, 0.2598], ["O", 0.9128, 0.9622, 0.3717], ["Ti", 0.7362, 0.0402, 0.6586], ["Si", 0.6309, 0.5695, 0.4445], ["O", 0.6233, 0.9826, 0.8058], ["O", 0.6856, 0.7184, 0.4168], ["O", 0.4187, 0.9424, 0.8708], ["Ti", 0.6597, 0.0822, 0.4039], ["O", 0.1949, 0.7736, 0.4094], ["O", 0.6328, 0.6198, 0.6521], ["O", 0.1348, 0.9068, 0.2972], ["Si", 0.2445, 0.2471, 0.364], ["Ti", 0.7976, 0.5066, 0.7772], ["O", 0.4008, 0.7027, 0.4203], ["O", 0.7196, 0.4553, 0.3081], ["O", 0.4208, 0.4334, 0.7338], ["Ti", 0.0471, 0.607, 0.433], ["Ti", 0.9992, 0.305, 0.4448], ["O", 0.7337, 0.546, 0.4828], ["Si", 0.2203, 0.5771, 0.6133], ["Ti", 0.8123, 0.7844, 0.2526], ["Si", 0.9669, 0.9295, 0.8247], ["O", 0.456, 0.1546, 0.312], ["Ti", 0.3255, 0.9948, 0.3411], ["Si", 0.4869, 0.0011, 0.8132], ["O", 0.1378, 0.2975, 0.7553], ["O", 0.0062, 0.2406, 0.5077], ["O", 0.8895, 0.8463, 0.5937], ["Si", 0.4665, 0.067, 0.64], ["Ti", 0.3727, 0.8448, 0.4387], ["O", 0.3619, 0.8932, 0.7754], ["O", 0.0276, 0.0911, 0.8422], ["O", 0.1234, 0.4947, 0.4148], ["O", 0.6201, 0.3854, 0.7383], ["H", 0.3013, 0.4282, 0.2318], ["H", 0.1148, 0.2851, 0.2607], ["H", 0.0872, 0.3901, 0.23], ["H", 0.4712, 0.089, 0.2366], ["H", 0.48, 0.975, 0.9002], ["H", 0.282, 0.7631, 0.8649], ["H", 0.8149, 0.7511, 0.9031], ["H", 0.987, 0.7588, 0.858]]}, "structure_after_r2scan": {"lattice_angstrom": [[11.0, 0.0, 0.0], [-5.5, 9.526, 0.0], [0.0, 0.0, 25.925]], "sites_fractional": [["Mo", 0.1952, 0.7027, 0.0486], ["S", 0.8622, 0.37, 0.9892], ["S", 0.8628, 0.3704, 0.1097], ["Mo", 0.3625, 0.0376, 0.0494], ["S", 0.0283, 0.7037, 0.9888], ["S", 0.0301, 0.7029, 0.1092], ["Mo", 0.1957, 0.2034, 0.0494], ["S", 0.8635, 0.8721, 0.9906], ["S", 0.8637, 0.871, 0.11], ["Mo", 0.3614, 0.5364, 0.0488], ["S", 0.0289, 0.2034, 0.9892], ["S", 0.03, 0.2047, 0.1099], ["Mo", 0.5293, 0.8704, 0.0494], ["S", 0.1951, 0.5361, 0.9884], ["S", 0.1958, 0.5373, 0.1093], ["Mo", 0.5292, 0.3703, 0.0492], ["S", 0.1956, 0.0369, 0.9891], ["S", 0.1964, 0.0373, 0.11], ["Mo", 0.6958, 0.7034, 0.0499], ["S", 0.3621, 0.3697, 0.9887], ["S", 0.3624, 0.3706, 0.1094], ["Mo", 0.8628, 0.038, 0.05], ["S", 0.5295, 0.7038, 0.9893], ["S", 0.5265, 0.7021, 0.1089], ["Mo", 0.6957, 0.2036, 0.0496], ["S", 0.3632, 0.8708, 0.9892], ["S", 0.3611, 0.8692, 0.1087], ["Mo", 0.8624, 0.5367, 0.0494], ["S", 0.5295, 0.2036, 0.989], ["S", 0.5291, 0.2043, 0.1096], ["Mo", 0.0302, 0.8707, 0.0497], ["S", 0.6959, 0.5368, 0.9897], ["S", 0.6959, 0.536, 0.1098], ["Mo", 0.0293, 0.3704, 0.0493], ["S", 0.6964, 0.0372, 0.9894], ["S", 0.6951, 0.0369, 0.1102], ["Si", 0.8606, 0.5765, 0.3293], ["O", 0.1263, 0.7226, 0.731], ["O", 0.7662, 0.2001, 0.5555], ["Ti", 0.6283, 0.6493, 0.8374], ["O", 0.5125, 0.1558, 0.8049], ["Ti", 0.6948, 0.7421, 0.6022], ["O", 0.1964, 0.3051, 0.4112], ["O", 0.3616, 0.5748, 0.5915], ["O", 0.2417, 0.5826, 0.6741], ["O", 0.4118, 0.17, 0.6394], ["Ti", 0.948, 0.2506, 0.5705], ["O", 0.8555, 0.163, 0.4105], ["O", 0.9834, 0.8432, 0.8731], ["Si", 0.3655, 0.8653, 0.2397], ["Ti", 0.3088, 0.5075, 0.4356], ["Ti", 0.598, 0.1023, 0.5257], ["O", 0.6492, 0.5023, 0.822], ["O", 0.1298, 0.0884, 0.5914], ["O", 0.2603, 0.5769, 0.7702], ["O", 0.1997, 0.7583, 0.2258], ["O", 0.1303, 0.1996, 0.3162], ["O", 0.8347, 0.7084, 0.3199], ["O", 0.9473, 0.6233, 0.8196], ["O", 0.218, 0.0774, 0.3704], ["O", 0.8047, 0.6218, 0.7329], ["O", 0.6026, 0.6806, 0.7607], ["O", 0.3248, 0.2596, 0.8224], ["O", 0.0032, 0.6108, 0.2973], ["Ti", 0.5657, 0.3183, 0.3453], ["O", 0.596, 0.9921, 0.4692], ["O", 0.0591, 0.6501, 0.4989], ["O", 0.9048, 0.1368, 0.6252], ["Ti", 0.1674, 0.9193, 0.7279], ["O", 0.3045, 0.1076, 0.7344], ["Si", 0.2905, 0.5692, 0.8329], ["O", 0.6753, 0.7025, 0.203], ["Ti", 0.0698, 0.5954, 0.7843], ["O", 0.6087, 0.6575, 0.5431], ["Ti", 0.159, 0.2506, 0.82], ["O", 0.1868, 0.4103, 0.8524], ["O", 0.8927, 0.5598, 0.3896], ["Si", 0.054, 0.9214, 0.6051], ["O", 0.6405, 0.7498, 0.2953], ["O", 0.6191, 0.4405, 0.4034], ["O", 0.6632, 0.2475, 0.3887], ["O", 0.8977, 0.3901, 0.4612], ["O", 0.596, 0.2431, 0.491], ["O", 0.7083, 0.6998, 0.8992], ["Si", 0.1744, 0.7633, 0.539], ["Ti", 0.2573, 0.4252, 0.7145], ["O", 0.4506, 0.6298, 0.8488], ["Ti", 0.4235, 0.5146, 0.5383], ["O", 0.4402, 0.9952, 0.3967], ["O", 0.2092, 0.6541, 0.8528], ["O", 0.4583, 0.799, 0.2199], ["Ti", 0.5218, 0.6821, 0.2379], ["O", 0.0437, 0.9157, 0.7746], ["O", 0.9254, 0.958, 0.2618], ["O", 0.1155, 0.3933, 0.2512], ["O", 0.6152, 0.1028, 0.6641], ["Ti", 0.7302, 0.8218, 0.3593], ["O", 0.2628, 0.498, 0.4999], ["Ti", 0.4366, 0.2504, 0.7708], ["O", 0.244, 0.3311, 0.6546], ["O", 0.3434, 0.9081, 0.6672], ["Ti", 0.3303, 0.7711, 0.7123], ["Ti", 0.6619, 0.8769, 0.7636], ["O", 0.6501, 0.9325, 0.3669], ["O", 0.6521, 0.8777, 0.6176], ["O", 0.073, 0.422, 0.5955], ["O", 0.3154, 0.8482, 0.5033], ["O", 0.2053, 0.6918, 0.5874], ["O", 0.4719, 0.5027, 0.4623], ["O", 0.4214, 0.019, 0.2146], ["Ti", 0.0427, 0.0059, 0.3173], ["Ti", 0.7259, 0.3802, 0.4499], ["O", 0.9234, 0.4412, 0.7592], ["O", 0.3881, 0.3458, 0.5604], ["O", 0.4057, 0.3441, 0.3483], ["O", 0.7892, 0.9945, 0.7187], ["O", 0.3653, 0.8726, 0.3026], ["O", 0.1212, 0.8619, 0.5636], ["O", 0.5076, 0.8198, 0.717], ["Ti", 0.2958, 0.2311, 0.6143], ["O", 0.3867, 0.5076, 0.2449], ["O", 0.0906, 0.9112, 0.6653], ["O", 0.9471, 0.7352, 0.2244], ["O", 0.7875, 0.8483, 0.8137], ["O", 0.4742, 0.0246, 0.5778], ["Ti", 0.6131, 0.551, 0.7179], ["Si", 0.0745, 0.751, 0.2602], ["O", 0.9139, 0.9518, 0.3676], ["Ti", 0.736, 0.033, 0.6571], ["Si", 0.6331, 0.5619, 0.4438], ["O", 0.5965, 0.9642, 0.8062], ["O", 0.688, 0.71, 0.4156], ["O", 0.3814, 0.9267, 0.8659], ["Ti", 0.66, 0.0723, 0.4048], ["O", 0.1926, 0.7639, 0.4073], ["O", 0.623, 0.6063, 0.652], ["O", 0.1344, 0.8939, 0.2976], ["Si", 0.2446, 0.2389, 0.3635], ["Ti", 0.7862, 0.4928, 0.7769], ["O", 0.4003, 0.695, 0.4203], ["O", 0.7197, 0.4381, 0.3075], ["O", 0.4128, 0.426, 0.7362], ["Ti", 0.0455, 0.596, 0.432], ["Ti", 0.0009, 0.2945, 0.444], ["O", 0.7356, 0.5381, 0.4822], ["Si", 0.2172, 0.5635, 0.6112], ["Ti", 0.8141, 0.7714, 0.2502], ["Si", 0.9572, 0.9224, 0.8249], ["O", 0.4544, 0.1456, 0.3131], ["Ti", 0.3239, 0.9848, 0.342], ["Si", 0.4648, 0.9919, 0.811], ["O", 0.1291, 0.2867, 0.754], ["O", 0.0057, 0.2264, 0.5066], ["O", 0.8852, 0.8366, 0.5977], ["Si", 0.4619, 0.0538, 0.6387], ["Ti", 0.3667, 0.8353, 0.4379], ["O", 0.3426, 0.8944, 0.7696], ["O", 0.0132, 0.0838, 0.8411], ["O", 0.1243, 0.4865, 0.4146], ["O", 0.6102, 0.3742, 0.7355], ["H", 0.2815, 0.4636, 0.2457], ["H", 0.0945, 0.3183, 0.2759], ["H", 0.0809, 0.4511, 0.2656], ["H", 0.4563, 0.0962, 0.2387], ["H", 0.4227, 0.9676, 0.8987], ["H", 0.2648, 0.7549, 0.8627], ["H", 0.8101, 0.7543, 0.9035], ["H", 0.9816, 0.7573, 0.8614]]}, "definitions": "The barrier for holes is the channel's valence edge less the insulator's, and that for electrons is the insulator's conduction edge less the channel's. By our own rule, the glass's valence edge passes over one filled level for every 20 anions, which in oxides usually puts it 0.2 to 0.7 eV under the highest, and with nitrogen can put it further. Its conduction edge passes over up to as many empty levels that are spread over fewer than ten atoms.", "run_times": ["r²SCAN and HSE06 on the channel in our DFT code, 2 runs (3 to 12 atoms): 8 to 30 s each on 16 vCPUs (AMD EPYC, Intel Xeon).", "melt, quench and vibrations of the glass with PET-MAD, 6 runs (108 atoms): 1,566 to 6,342 s each on 4 vCPUs (AMD EPYC, Intel Xeon).", "r²SCAN relaxation of the glass in our DFT code, 6 runs (108 atoms): 240 to 844 s each on 16 vCPUs (AMD EPYC, Intel Xeon).", "levels of the glass in our DFT code, once with HSE06 and twice with dielectric-dependent PBE0, 6 runs (108 atoms): 323 to 597 s each on 16 vCPUs (AMD EPYC, Intel Xeon).", "melt and quench of the film with PET-MAD, 16 runs (132 atoms): 2,001 to 2,601 s each on 4 vCPUs (AMD EPYC).", "relaxation of the sheet on the film with PET-MAD and D3, 16 runs (168 atoms): 571 to 911 s each on 4 vCPUs (AMD EPYC).", "r²SCAN+rVV10 relaxation of the stack in our DFT code, 16 runs (168 atoms): 74 to 304 s each on 16 vCPUs (AMD EPYC, Intel Xeon)."]}